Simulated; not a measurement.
{"formula": "Mo2CoB2", "space_group": "P4/mbm", "property": "magnetic ground state among collinear orders", "method": {"name": "r²SCAN", "program": "dft", "known_error": "On metals of V to Ni other than oxides and halides in our tests, it told rightly whether a magnet has a net moment or is an antiferromagnet in 82 of 96, made strong magnets' net moments 14% too large on average, and gave moments to 13 of 22 that have no magnetic order. Its competing phases and elements may have used any of our builds. Put on one zero, their energies agreed within 0.13 meV per atom in nine of ten, but about one magnetic run in fifty ended in another state."}, "notes": ["The moments are spins alone, and a site's is that within a sphere whose radius is about 0.4 of its atom's shortest bond.", "r²SCAN puts the magnetic metals Cr, Fe and Co too low in energy beside many of their compounds, so one that has been made can seem unstable, most of all where that element is among its competing phases.", "Plain r²SCAN's moments in the antiferromagnetic metals that we tested were about right where the measured ones are large, but 1 to 2 μB too high where those are about 2 μB or less. Plain r²SCAN also gives moments, small or large, to many metals that have no magnetic order."], "caution": "Some of these results are doubtful; see the notes after them.", "values": {"magnetic_order": "antiferromagnetic", "kind_of_order_is_decided_in_this_method": false, "net_moment_μB_per_formula_unit": 0.0, "site_moments_μB": {"Mo": [0.08, -0.08, 0.02, -0.02], "Co": [1.23, -1.23]}, "list_of_orders": [{"order": "the ground state's order (spins opposed in none of the Co–Co pairs at 3.14 Å, half at 4.05 Å and half at 5.73 Å)", "energy_meV_per_magnetic_atom": -0.2}, {"order": "parallel spins", "energy_meV_per_magnetic_atom": 0}, {"order": "spins opposed in all of the Co–Co pairs at 3.14 Å, half at 4.05 Å and all at 5.73 Å", "energy_meV_per_magnetic_atom": 5.5}, {"order": "spins opposed in none of the Co–Co pairs at 3.14 Å, half at 4.05 Å and all at 5.73 Å", "energy_meV_per_magnetic_atom": 6.3}]}, "structure": {"cell": {"a": 5.728, "c": 3.142}, "sites": [["Mo", "4g", 0.1778, 0.6778, 0], ["Co", "2b", 0, 0, 0.5], ["B", "4h", 0.3876, 0.8876, 0.5]], "relaxed_in": "r²SCAN", "starting_structure": "a calculated one from the Alexandria database"}, "ground_state": {"method": "r²SCAN", "program": "dft", "energy_above_hull_meV_per_atom": 78}, "notes_on_the_results": {"notes": ["By their coarse meshes of k-points, the list's energies can be several meV off.", "The crystal lies 78 meV per atom above another structure of this formula, one from the Materials Project in space group Immm.", "The magnetic order is undecided, since the lowest states are too close to rank with confidence. One of them has a net moment of 1.3 μB per formula unit, and the values are for another. Spins are parallel out to 3.14 Å, and opposed in half of the Co–Co pairs at 4.05 Å and in half at 5.13 Å. The spins form (100) layers 2.9 Å apart, two up and two down.", "This is the lowest state found from 11 collinear starts. The list's distances and energies, per Co, are from rougher runs with fewer k-points, on the structure relaxed from parallel spins. With the two compared states relaxed and with the full k-points, this state lies 2.6 meV per Co below parallel spins. The list leaves out further states, from +8.2 up."]}}